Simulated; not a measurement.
{"formula": "SrSnTe2", "space_group": "R-3m", "property": "relaxed structure and formation energy", "method": {"name": "r²SCAN+rVV10", "program": "our DFT code"}, "notes": ["A learned potential took the relaxation's first steps, and DFT finished it. No distortion of lower symmetry was looked for, except any that an order of spins or orbitals brings, so the crystal may be unstable against one.", "The values with spin–orbit coupling rest on a further run, with no atom moved. All the others leave it out. In our tests on six compounds, our DFT code and VASP differed by 0.01 eV per atom on average in the coupling's effect on the formation energy.", "The hull is built from a list of measured and predicted phases of these elements, in the same method. Most of those were relaxed by a learned potential and then loosely by DFT, which in a few left the potential's cell as it was.", "The formation energy is relative to fcc Sr (ferromagnetic in r²SCAN+rVV10, unlike the real metal; the moments lower that metal by about 8 meV per Sr atom), grey Sn and trigonal Te.", "The gap in r²SCAN+rVV10 is typically 20 to 30% too narrow, by our tests.", "With spin–orbit coupling a gap in r²SCAN+rVV10 is usually too narrow, so it needn't be nearer the real one than the gap without."], "values": {"formation_energy_eV_per_atom": -1.101, "energy_above_hull_meV_per_atom": 60, "cohesive_energy_eV_per_atom": 3.71, "band_gap_eV": 1.44, "gap_is_direct": true, "least_direct_gap_eV": 1.44, "density_g_per_cm3": 5.5, "volume_Å3_per_atom": 34.86, "magnetic_order": "none", "formation_energy_with_spin_orbit_eV_per_atom": -1.089, "band_gap_with_spin_orbit_eV": 1.27, "least_direct_gap_with_spin_orbit_eV": 1.27, "dimensions_of_bonding": 3, "is_polar": false, "nearest_neighbours_Å": {"Sn–Te": 3.22, "Sr–Te": 3.32}, "neighbours": {"Sr": "6 Te at 3.32 Å [SrTe₆ octahedron]", "Sn": "6 Te at 3.22 Å [SnTe₆ octahedron]", "Te": "3 Sn at 3.22 Å and 3 Sr at 3.32 Å"}, "lowest_mixture_of_other_formulas": [{"formula": "SnTe", "space_group": "Fm-3m", "share_of_atoms": 0.5, "formation_energy_eV_per_atom": -0.283, "structure_is_from": "the Materials Project"}, {"formula": "SrTe", "space_group": "Fm-3m", "share_of_atoms": 0.5, "formation_energy_eV_per_atom": -2.04, "structure_is_from": "the Materials Project"}], "energy_above_that_mixture_meV_per_atom": 60}, "structure": {"cell": {"a": 4.603, "c": 22.794}, "sites": [["Sr", "3a", 0, 0, 0], ["Sn", "3b", 0, 0, 0.5], ["Te", "6c", 0, 0, 0.2462]], "relaxed_in": "r²SCAN+rVV10", "before_relaxation": {"source": "a calculated one from the Alexandria database", "space_group": "R-3m", "cell": {"a": 4.646, "c": 22.976}, "sites": [["Sr", "3a", 0, 0, 0], ["Sn", "3b", 0, 0, 0.5], ["Te", "6c", 0, 0, 0.2465]]}}, "notes_on_the_results": {"notes": ["Through its 6 Te, Sr shares edges with 6 Sr and 6 Sn, and corners with 6 Sn. Through its 6 Te, Sn shares edges with 6 Sr and 6 Sn, and corners with 6 Sr.", "Another structure of this formula, one from OQMD in space group P4/mmm, lies 29 meV per atom below the crystal. That structure has a formation energy of −1.130 eV per atom and 34.7 Å³ per atom, and is listed with 4 atoms in its primitive cell. On its own mesh of k-points, that structure's gap is 0.6 eV in r²SCAN+rVV10 (a full calculation, which looks between those k-points, may find it up to 1 eV narrower, or closed).", "No moments survive from a start with parallel spins.", "The band gap is direct, at the zone-boundary point k = (0, 0, 1.5). Here k is in the reciprocal axes of the conventional cell."], "on_the_method": {"known_error": "On compounds with a large volume per atom in our tests, it missed measured formation enthalpies by 0.06 eV per atom and volumes by 1.7% on average. Its competing phases and elements may have used any of our builds. Put on one zero, their energies agreed within 0.13 meV per atom in nine of ten, but about one magnetic run in fifty ended in another state."}}, "run_times": {"relaxation_and_ground_state": ["The learned potential PET-MAD, first guess at the structure, which DFT may not use (4 atoms): 10 s on 4 vCPUs (AMD EPYC).", "Our DFT code, r²SCAN+rVV10 single point, 3 runs (4 atoms): from 5 s (49 k-points) to 7 s (64 k-points, spin-polarised) on 4 vCPUs (AMD EPYC), summing to 18 s.", "Our DFT code, r²SCAN+rVV10 relaxation (4 atoms, 64 k-points, 5 steps): 9 s on 4 vCPUs (AMD EPYC).", "Our DFT code, r²SCAN+rVV10 single point with band energies, 2 runs (4 atoms, 64 k-points): 4 s (bands at 7 k-points) and 7 s (bands at 48 k-points) on 4 vCPUs (AMD EPYC).", "Our DFT code, r²SCAN+rVV10+SOC single point with band energies (4 atoms, 49 k-points, bands at 7 k-points): 7 s on 4 vCPUs (AMD EPYC).", "Our DFT code, r²SCAN+rVV10+SOC single point with band energies (4 atoms, 49 k-points, with a search for the band edges over many further k-points): 7 s on 16 vCPUs (AMD EPYC).", "Together these used 5.5 vCPU-minutes."]}}